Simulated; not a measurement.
{"formula": "WO2", "space_group": "P2_1/c", "property": "relaxed structure and ground state", "method": {"name": "BLYP", "program": "dft", "in_general": "The crystal is relaxed with density functional theory in a plane-wave PAW code, using BLYP, a GGA functional, with spin. DFT starts from a learned potential's guess (PET-MAD or PET-OMat) where that lies near the starting structure, and from the starting structure too where the guess goes far. A few collinear magnetic orders are tried wherever a moment survives, and the relaxation keeps the starting symmetry unless such an order lowers it. All this is at 0 K, for perfectly ordered crystals, without zero-point energy, spin–orbit coupling, a Hubbard U or long-range dispersion forces."}, "structure": {"cell": {"a": 5.669, "b": 4.974, "c": 5.761, "beta": 120.53}, "sites": [["W", "4e", 0.2295, 0.0063, 0.2158], ["O", "4e", 0.1115, 0.722, 0.3793], ["O", "4e", 0.3921, 0.2, 0.5923]], "relaxed_in": "BLYP", "starting_structure": "a guess that was made from an entry of the Crystallography Open Database, and that a learned potential may have relaxed", "before_relaxation": {"space_group": "P2_1/c", "cell": {"a": 5.564, "b": 4.899, "c": 5.664, "beta": 120.44}, "sites": [["W", "4e", 0.2309, 0.0088, 0.2162], ["O", "4e", 0.1138, 0.7212, 0.3793], ["O", "4e", 0.3901, 0.1981, 0.5916]]}}, "values": {"volume_Å3_per_atom": 11.66, "density_g_per_cm3": 10.24, "formation_energy_eV_per_atom": -2.072, "band_gap_eV": 0.0, "magnetic_order": "none"}, "notes_on_the_results": {"notes": ["Relaxed WO₂: space group P2_1/c, 12 atoms in the primitive cell, 11.66 Å³ per atom, 10.24 g/cm³", "Neighbours: W has 6 O at 1.99 to 2.11 Å and 1 W at 2.53 Å [WO₆ octahedron, angles 84 to 103°]. O1 has 3 W (1 at 1.99, 1 at 2.03 and 1 at 2.04 Å). O2 has 3 W (1 at 2.04 and 2 at 2.11 Å).", "Formation energy: −2.072 eV per atom, from bcc W (space group Im-3m) and O₂ molecules.", "Magnetism: no moments. No lower state came from starting with parallel or opposed spins.", "Band gap (BLYP): none, so it is a metal. Its electrons could fill whole bands, but these overlap the next by at least 0.83 eV. The density of states at the Fermi level, averaged over about 0.1 eV, is 0.16 per eV per atom."]}, "run_times": {"this_calculation": ["The learned potential PET-MAD, first guess at the structure, which DFT may not use (12 atoms): 10 s on 4 vCPUs (Intel Xeon).", "BLYP single point, 10 runs (12 atoms): from 4 s (150 k-points, light settings) to 28 s (600 k-points) on 4 vCPUs, summing to 2.2 min.", "BLYP single point, 2 runs (24 atoms, spin-polarised, light settings): 4 s (72 k-points) and 6 s (75 k-points) on 16 vCPUs (AMD EPYC).", "BLYP relaxation (12 atoms, 288 k-points, 8 steps): 7 s on 16 vCPUs (AMD EPYC).", "BLYP single point with band energies (12 atoms, 300 k-points, bands at 462 k-points): 12 s on 16 vCPUs (Intel Xeon).", "Together these used 17 vCPU-minutes."]}}